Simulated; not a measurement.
{"formula": "BaCuScTe2Se", "space_group": "Cmcm", "property": "point defect", "of": {"defect": "Ba vacancy"}, "method": {"name": "HSE06 supercell at one k-point, with the atoms held where r²SCAN+rVV10 left them after a search in PBEsol, and corrected for its size", "program": "VASP 6.6.1, with our DFT code for the band gap and the permittivities, and pydefect 0.10.1 for the correction"}, "notes": ["Charges from +2 to −2 were calculated, in a supercell of 48 atoms whose images lie 9.6 Å apart. There, at one mean-value k-point, away from Γ, VASP relaxed 23 defect structures with PBEsol, and then, with r²SCAN+rVV10, the best at each charge that the defect held. A relaxation stops, often at its first step in the second functional, once it is predicted to gain under 4 meV more in the first or 8 meV in the second, and that gain is counted. One that runs out of steps may have up to 50 meV left. The size correction (after Kumagai and Oba) uses a static permittivity of 15 to 25 by axis.", "At a charge of 0 or above, the vacancy's holes can bond the anions around it in many ways. So further starting structures brought those anions together, or moved one towards the empty site. The most promising new structures, if any, were also relaxed in r²SCAN+rVV10, and count where it finds them clearly lower. A still lower one isn't ruled out.", "A shallow level's depth isn't the hybrid's own, since the model takes its mass and permittivity from the study in r²SCAN.", "The remaining notes are on the crystal's structure and ground state.", "r²SCAN+rVV10 puts Cu's and Ag's filled d levels too high, so such a compound's gap is typically 0.6 to 1.1 eV too narrow, and can close.", "With spin–orbit coupling a gap in r²SCAN+rVV10 is usually too narrow, so it needn't be nearer the real one than the gap without."], "caution": "Some of these results are doubtful; see the notes after them.", "structure": {"cell": {"a": 4.225, "b": 14.522, "c": 10.556}, "sites": [["Ba", "4c", 0, 0.2656, 0.25], ["Cu", "4c", 0, 0.5277, 0.25], ["Sc", "4a", 0, 0, 0], ["Te", "8f", 0, 0.3652, 0.5535], ["Se", "4c", 0, 0.9393, 0.25]], "relaxed_in": "r²SCAN+rVV10", "starting_structure": "a calculated one from the Open Quantum Materials Database"}, "values": {"host_band_gap_eV": 1.01, "stable_charges": [0, -1, -2], "transition_levels": [{"charges": "0/-1", "above_valence_band_eV": 0.01, "below_conduction_band_eV": 1.0, "kind": "shallow acceptor"}, {"charges": "-1/-2", "above_valence_band_eV": 0.06, "below_conduction_band_eV": 0.96, "kind": "shallow acceptor"}]}, "ground_state": {"method": "r²SCAN+rVV10", "program": "our DFT code", "energy_above_hull_meV_per_atom": 4, "magnetic_order": "none"}, "notes_on_the_results": {"notes": ["VASP then ran HSE06 on three of the defect's structures and on the perfect cell, with the atoms held. Those are the states that were stable in r²SCAN or might become so, and the hybrid hasn't tested any other charge. The valence-band top is the perfect cell's highest level, moved by r²SCAN's step from its k-point to the true top, and the gap of 1.0 eV is HSE06's by our DFT code. These values leave out spin–orbit coupling, which narrows the ground state's gap by 0.14 eV.", "As the Fermi level rises through the gap, the defect's charge goes from 0 to −1, then −2. (0/−1) is shallow: no deeper state of its hole was found, and a hydrogen-like model with a calculated band mass of 0.4 free-electron masses binds it by roughly 0.015 eV. (−1/−2) is shallow: no deeper state of its hole was found, and a hydrogen-like model with a calculated band mass of 0.4 free-electron masses binds it by roughly 0.058 eV. No positive state was found to be stable in the gap.", "Counting from the valence-band top, the study from r²SCAN+rVV10's energies, in the same gap, has (0/−1) shallow, about 0.015 eV from the valence-band top by a hydrogen-like model; (−1/−2) shallow, about 0.058 eV from the valence-band top by a hydrogen-like model.", "At a charge of −2, its 2 nearest Se (at first 3.29 Å away) move by under 0.05 Å on average, its 6 nearest Te (at first 3.52 Å away) move about 0.05 Å inwards, and its nearest Cu (at first 3.81 Å away) moves about 0.05 Å outwards.", "In HSE06 some of the charge is in a band at a charge of −1, so that state is left out.", "These further numbers aren't settled. A state at a charge of −1 isn't counted, since some of the charge is in a band. If it is counted, then by HSE06's own states, at 0, −1 and −2, (−1/−2) lies 0.09 eV above the valence-band top. The energy of so spread a hole depends on the cell. At its one k-point, the perfect crystal's highest filled level lies 0.30 eV below the valence-band top, and the hole gains up to 0.10 eV by exchange with itself."], "on_the_method": {"known_error": "This sort of defect wasn't checked systematically, but donors' levels deeper than 0.1 eV were 0.3 eV from measured ones on average, and anion vacancies' 0.5 eV."}}, "run_times": {"this_property": ["Our DFT code, r²SCAN single point, 2 runs (12 atoms): 16 s (48 k-points) and 30 s (144 k-points) on 4 vCPUs (AMD EPYC).", "Our DFT code, r²SCAN single point with band energies (12 atoms, 96 k-points, bands at 99 k-points): 16 s on 16 vCPUs (AMD EPYC).", "Our DFT code, r²SCAN single point with band energies (12 atoms, 96 k-points, bands at 8 k-points): 22 s on 4 vCPUs (AMD EPYC).", "Our DFT code, HSE06 single point with band energies (12 atoms, 81 k-points, bands at 1 k-point): 3.4 min on 16 vCPUs (AMD EPYC).", "Our DFT code, HSE06 single point (12 atoms, 81 k-points): 3.7 min on 16 vCPUs (AMD EPYC).", "Our DFT code, r²SCAN single point with band energies (12 atoms, 81 k-points, bands at 4 k-points): 14 s on 4 vCPUs (Intel Xeon).", "Our DFT code, r²SCAN DFPT Γ-point phonons, permittivity and Born charges with their ground state (12 atoms, 96 k-points, 324-point k-mesh for the density and further k-points of its own for the field's response): 3.1 min on 16 vCPUs (AMD EPYC).", "pydefect, finite-size charge corrections, 17 runs: 2 to 3 s each on 4 vCPUs (AMD EPYC), summing to 38 s.", "Its runs, timed or not, include those on the perfect crystal, and the semilocal search for the defect's structures."]}}